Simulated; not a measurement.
{"formula": "Hf2ZrNi2Pd2Sb4", "space_group": "Pm", "property": "relaxed structure and formation energy", "method": {"name": "r²SCAN", "program": "dft", "known_error": "On compounds other than oxides and halides in our tests, it missed measured formation enthalpies by 0.06 eV per atom and volumes by 1.6% on average. Its competing phases and elements may have used any of our builds. Put on one zero, their energies agreed within 0.13 meV per atom in nine of ten, but about one magnetic run in fifty ended in another state."}, "notes": ["The values with spin–orbit coupling rest on a further run, with no atom moved. All the others leave it out.", "The hull is built from a list of measured and predicted phases of these elements, in the same method. Most of those were relaxed by a learned potential and then loosely by DFT, which in a few left the potential's cell as it was.", "In our tests the cohesive energies of 22 transition metals missed by 0.4 eV per atom on average, and a compound carries its elements' errors in proportion.", "The states at the Fermi level are averaged over about 0.1 eV.", "A label such as Hf1 counts that element's sites, in the structure's order.", "Our list of phases has no other structure of this formula, so none was compared."], "values": {"formation_energy_eV_per_atom": -0.608, "energy_above_hull_meV_per_atom": 130, "cohesive_energy_eV_per_atom": 4.8, "band_gap_eV": 0.0, "states_at_fermi_level_per_eV_per_atom": 0.25, "unenhanced_sommerfeld_coefficient_mJ_per_K2_per_mol_of_atoms": 0.58, "density_g_per_cm3": 9.64, "volume_Å3_per_atom": 19.82, "magnetic_order": "none", "formation_energy_with_spin_orbit_eV_per_atom": -0.604, "band_gap_with_spin_orbit_eV": 0.0, "states_at_fermi_level_with_spin_orbit_per_eV_per_atom": 0.24, "dimensions_of_bonding": 3, "is_polar": true, "nearest_neighbours_Å": {"Ni–Sb": 2.54, "Pd–Sb": 2.62, "Hf–Ni": 2.72, "Zr–Ni": 2.74, "Hf–Sb": 2.79}, "neighbours": {"Hf1": "5 Sb (1 at 2.79, 2 at 2.88 and 2 at 2.93 Å), 3 Pd (2 at 2.91 and 1 at 2.93 Å), 2 Zr at 3.34 and 3.69 Å and 3 Ni (1 at 3.46 and 2 at 3.55 Å)", "Hf2": "3 Ni (1 at 2.72 and 2 at 2.88 Å), 6 Sb (5 at 2.92 to 3.03 and 1 at 3.44 Å) and 3 Pd (2 at 3.20 and 1 at 3.35 Å)", "Zr": "3 Ni (1 at 2.74 and 2 at 2.91 Å), 5 Sb (2 at 2.91, 1 at 3.02 and 2 at 3.09 Å), 3 Pd (2 at 3.13 and 1 at 3.42 Å) and 2 Hf at 3.34 and 3.69 Å [1 more Sb at 3.63 Å]", "Ni1": "4 Sb (2 at 2.54, 1 at 2.55 and 1 at 2.59 Å), 2 Ni at 2.69 Å, 1 Zr at 2.74 Å and 2 Hf at 2.88 Å", "Ni2": "4 Sb (1 at 2.55, 1 at 2.60 and 2 at 2.61 Å), 2 Ni at 2.69 Å, 1 Hf at 2.72 Å and 2 Zr at 2.91 Å", "Pd1": "4 Sb (1 at 2.62, 2 at 2.67 and 1 at 2.76 Å), 3 Hf (1 at 2.93 and 2 at 3.20 Å), 2 Pd at 3.15 Å and 1 Zr at 3.42 Å", "Pd2": "4 Sb (2 at 2.67, 1 at 2.78 and 1 at 2.87 Å), 3 Hf (2 at 2.91 and 1 at 3.35 Å), 2 Zr at 3.13 Å and 2 Pd at 3.15 Å", "Sb1": "3 Ni (1 at 2.59 and 2 at 2.61 Å), 1 Pd at 2.62 Å and 3 Hf (1 at 2.79 and 2 at 3.03 Å)", "Sb2": "1 Ni at 2.55 Å, 3 Pd (2 at 2.67 and 1 at 2.76 Å), 2 Hf at 2.92 Å and 1 Zr at 3.02 Å", "Sb3": "1 Ni at 2.60 Å, 3 Pd (2 at 2.67 and 1 at 2.87 Å), 2 Zr at 2.91 Å and 3 Hf (2 at 2.93 and 1 at 2.98 Å)", "Sb4": "3 Ni (2 at 2.54 and 1 at 2.55 Å), 1 Pd at 2.78 Å, 3 Hf (2 at 2.88 and 1 at 3.44 Å) and 2 Zr at 3.09 Å"}, "shortest_distances_of_other_pairs_Å": {"Sb–Sb": 3.88}, "lowest_mixture_of_other_formulas": [{"formula": "Hf3Ni4Sb4", "space_group": "I-42m", "share_of_atoms": 0.5, "formation_energy_eV_per_atom": -0.67, "structure_is_from": "OQMD"}, {"formula": "Zr3Pd4Sb4", "space_group": "I-42m", "share_of_atoms": 0.333, "formation_energy_eV_per_atom": -0.832, "structure_is_from": "OQMD"}, {"formula": "Hf3Pd4Sb4", "space_group": "I-42m", "share_of_atoms": 0.167, "formation_energy_eV_per_atom": -0.753, "structure_is_from": "OQMD"}], "energy_above_that_mixture_meV_per_atom": 130}, "structure": {"cell": {"a": 6.9, "b": 4.128, "c": 7.653, "beta": 90.14}, "sites": [["Hf", "1a", 0, 0, 0], ["Hf", "1b", 0.4585, 0.5, 0.5005], ["Zr", "1a", 0.526, 0, 0.085], ["Ni", "1a", 0.596, 0, 0.7322], ["Ni", "1b", 0.3832, 0.5, 0.8486], ["Pd", "1a", 0.1381, 0, 0.3623], ["Pd", "1b", 0.8316, 0.5, 0.2207], ["Sb", "1a", 0.2232, 0, 0.6961], ["Sb", "1a", 0.7455, 0, 0.4274], ["Sb", "1b", 0.2426, 0.5, 0.1631], ["Sb", "1b", 0.752, 0.5, 0.8639]], "relaxed_in": "r²SCAN", "before_relaxation": {"source": "a calculated one from the Open Quantum Materials Database", "space_group": "Pm", "cell": {"a": 6.876, "b": 4.127, "c": 7.741, "beta": 90.16}, "sites": [["Hf", "1a", 0, 0, 0], ["Hf", "1b", 0.4543, 0.5, 0.4986], ["Zr", "1a", 0.5277, 0, 0.0903], ["Ni", "1a", 0.5911, 0, 0.7325], ["Ni", "1b", 0.3741, 0.5, 0.8474], ["Pd", "1a", 0.1404, 0, 0.3623], ["Pd", "1b", 0.8305, 0.5, 0.2235], ["Sb", "1a", 0.2137, 0, 0.6941], ["Sb", "1a", 0.7474, 0, 0.4325], ["Sb", "1b", 0.2421, 0.5, 0.1614], ["Sb", "1b", 0.7493, 0.5, 0.8645]]}}, "notes_on_the_results": {"notes": ["DFT reaches this structure both by itself and after a learned potential has taken the relaxation's first steps. No distortion of lower symmetry was looked for, except any that an order of spins or orbitals brings, so the crystal may be unstable against one.", "The formation energy is relative to hcp Hf, ω-Zr (lower in r²SCAN than its usual form), ferromagnetic fcc Ni, fcc Pd (ferromagnetic in r²SCAN, unlike the real metal; the moments lower that metal by about 10 meV per Pd atom) and rhombohedral Sb.", "No lower state came from starting with parallel or opposed spins.", "It has no gap, as the valence and conduction bands overlap, by at least 0.39 eV.", "With spin–orbit coupling it has no gap, as the valence and conduction bands overlap by at least 0.37 eV. Without it there is none, as they overlap by at least 0.39 eV. The two overlaps come from different k-points, so a change in them needn't all be the coupling's."]}, "run_times": {"relaxation_and_ground_state": ["The learned potential PET-OMat, first guess at the structure, which DFT may not use (11 atoms): 10 s on 4 vCPUs (Intel Xeon).", "r²SCAN single point, 5 runs (11 atoms): from 26 s to 38 s (both of those: 168 k-points, light settings) on 4 vCPUs (AMD EPYC), summing to 2.7 min.", "r²SCAN single point, 9 runs: from 18 s (11 atoms, 168 k-points, spin-polarised, light settings) to 65 s (22 atoms, 96 k-points, spin-polarised, light settings) on 16 vCPUs (AMD EPYC), summing to 4.7 min.", "r²SCAN relaxation, 2 runs (11 atoms): 13 s (72 k-points, 5 steps) and 38 s (180 k-points, 8 steps) on 16 vCPUs (AMD EPYC).", "r²SCAN single point with band energies, 2 runs (11 atoms, 210 k-points): 10 s (bands at 19 k-points) and 39 s (bands at 294 k-points) on 16 vCPUs (AMD EPYC).", "r²SCAN single point with density of states (11 atoms, 105 k-points, 840-point k-mesh for the density of states): 25 s on 16 vCPUs (AMD EPYC).", "r²SCAN+SOC single point with density of states (11 atoms, 105 k-points, 840-point k-mesh for the density of states): 1.8 min on 16 vCPUs (AMD EPYC).", "r²SCAN+SOC single point with band energies (11 atoms, 105 k-points, bands at 13 k-points): 32 s on 16 vCPUs (AMD EPYC).", "Together these used 2.6 vCPU-hours."]}}